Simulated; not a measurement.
{"formula": "HfAl4C4", "space_group": "P-3m1", "property": "dilute substitutional solute", "of": {"solute": "O", "on_the_site_of": "C"}, "method": {"name": "r²SCAN supercell, relaxed in a fixed cell and corrected for its strain", "program": "dft", "known_error": "In pure non-magnetic metals, plain r²SCAN missed 22 measured heats of solution by 0.13 eV on average and up to 0.5, 32 changes of volume by 0.6 Å³ and up to 3.8, with transition metals' the worst, and 18 bindings with a vacancy by 0.07 eV and up to 0.2, and all three heats at saturation were 0.3 to 0.7 eV too high; no compound was checked."}, "notes": ["An element's sites are numbered in the order in which the structure lists them.", "The values leave out spin–orbit coupling."], "caution": "Some of these results are doubtful; see the notes after them.", "structure": {"cell": {"a": 3.326, "c": 21.924}, "sites": [["Hf", "2d", "1/3", "2/3", 0.0608], ["Al", "2c", 0, 0, 0.165], ["Al", "2c", 0, 0, 0.3514], ["Al", "2d", "1/3", "2/3", 0.5454], ["Al", "2d", "1/3", "2/3", 0.7322], ["C", "1a", 0, 0, 0], ["C", "1b", 0, 0, 0.5], ["C", "2c", 0, 0, 0.2531], ["C", "2d", "1/3", "2/3", 0.6328], ["C", "2d", "1/3", "2/3", 0.8768]], "relaxed_in": "r²SCAN", "starting_structure": "a calculated one from the Materials Cloud three-dimensional crystals database, as copied in the data set Massive Atomic Diversity"}, "values": {"replaces": "C", "site": ["C", "2d", "1/3", "2/3", 0.6328], "heat_of_solution_from_its_element_eV": -5.88, "chemical_potential_of_the_replaced_atom_for_that_heat_from_its_element_eV": 0.0, "heat_of_solution_at_saturation_eV": -0.62, "change_of_volume_Å3_per_solute_atom": -4.3}, "ground_state": {"method": "r²SCAN", "program": "dft", "energy_above_hull_meV_per_atom": 12, "magnetic_order": "none"}, "notes_on_the_results": {"notes": ["One atom of O took the place of one of C in a supercell of 126 atoms that repeats every 8.8 Å, and the atoms were relaxed in the fixed cell. Each of five unlike sites was calculated.", "Its heat of solution on C4 is −5.88 eV, counted from O₂ molecules, so dissolving it gives off heat. That is for the growth of the host that favours the solute most, with a chemical potential, counted from the element at 0 K, of 0.00 eV for C, in equilibrium with elemental C. The heat would be −5.80 eV on C3, −4.19 eV on C1, −4.09 eV on C5 and −3.27 eV on C2. At saturation the heat on C4 is −0.62 eV, with chemical potentials, counted from the elements at 0 K, of −5.26 eV for O and 0.00 eV for C, in equilibrium with elemental C, solid Al₄C₃ from the Materials Project and solid Al₄CO₄ from the Materials Project. With little or no cost even then, it may dissolve far beyond the dilute limit, or form a compound that isn't listed. The other elements' sites weren't calculated, and may be cheaper.", "With the O on C4, relaxing moves the nearest atoms: 5 Al by up to 0.60 Å outwards. The O ends 0.18 Å off the site, and as nearest neighbours has 5 Al at 1.87 to 2.96 Å. By the cell's stress and the host's bulk modulus, each atom of O would shrink the crystal by 4.3 Å³, or 37% of a mean atom's volume. This state has no moments, and no run started with one on the solute.", "On C3 the O would change the volume by −4.5 Å³, and has 5 Al at 1.91 to 2.82 Å. On C1 it would change the volume by −1.2 Å³, and has 6 Hf at 2.42 Å. On C5 it would change the volume by −0.8 Å³, and has 3 Al at 2.14 Å and 3 Hf at 2.58 Å. On C2 it would change the volume by +5.9 Å³, ends 0.57 Å off the site, and has 3 Al at 1.90 to 1.93 Å.", "No site between the atoms was calculated. Each cell was relaxed again after the O had been pushed 0.3 Å off its place, so that no symmetry could hold it. That lowered the cell's energy by 0.39 eV for the lone O on C2, and the results above are for that form. A lower form may still have been missed. Zero-point motion and the entropy of vibrations are left out."]}, "run_times": {"this_property": ["Choice of a supercell, 2 runs: 2 s each on 16 vCPUs (AMD EPYC).", "r²SCAN single point (18 atoms, 784 k-points): 49 s on 16 vCPUs (AMD EPYC).", "r²SCAN single point, 8 runs: from 45 s (18 atoms, 784 k-points) to 7.5 min (126 atoms, 112 k-points) on 16 vCPUs (AMD EPYC), summing to 40 min.", "r²SCAN relaxation in a fixed cell, 16 runs (126 atoms, 12 k-points): from 41 s (4 steps) to 1.7 min (7 steps) on 16 vCPUs (AMD EPYC), summing to 21 min.", "Together these used 16 vCPU-hours.", "Its runs, timed or not, include those on the perfect crystal, but not any shared ones behind its elements' energies and its competing phases."]}}